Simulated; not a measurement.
{"formula": "Ba4Ag", "space_group": "P4/nbm", "property": "Bader charges", "method": {"name": "r²SCAN, with Bader's analysis of the density", "program": "our DFT code", "known_error": "In our tests on over 100 crystals, our DFT code's and VASP's mean charges of an element differed by 0.01 e in the median, and by about 0.3 e at most, in perchlorates, where our DFT code's match a calculation with all the electrons."}, "notes": ["A Bader charge is not an oxidation state: in a salt it's usually smaller, and in an alloy it also counts how the atoms share the space.", "Our own script averages the atoms' charges, and gives any maximum of the density on a bond between two like atoms of a non-metal or metalloid to those atoms.", "Electrons between the atoms, as in an electride, count as an atom's unless the density has a maximum there.", "The remaining notes are on the crystal's structure and ground state.", "Another structure of this formula, one from Alexandria in space group I4/m, lies 43 meV per atom below the crystal."], "caution": "The crystal's structure or ground state is in some doubt; see the notes after the results.", "values": {"mean_charges_e": {"Ba": 0.41, "Ag": -1.63}, "mean_basin_volumes_Å3": {"Ba": 54.2, "Ag": 53.4}}, "structure": {"origin_choice": 2, "cell": {"a": 8.4, "c": 7.662}, "sites": [["Ba", "8m", 0.0713, 0.9287, 0.2439], ["Ag", "2a", 0.25, 0.25, 0]], "relaxed_in": "r²SCAN", "starting_structure": "a calculated one, made by putting other elements into a structure from the Materials Project or the Crystallography Open Database and relaxing it with the learned potential PET-OMat"}, "ground_state": {"method": "r²SCAN", "program": "our DFT code", "energy_above_hull_meV_per_atom": 58, "magnetic_order": "antiferromagnetic"}, "notes_on_the_results": {"notes": ["The remaining notes are on the crystal's structure and ground state.", "Only some starts reach its moments, and DFT often gives such a metal moments that the real one lacks, so this one's may not be real.", "In its magnetic order, a distortion strains the crystal by up to 1.5% and shifts atoms by up to 0.09 Å, which is averaged out in the structure that is given."]}, "run_times": {"this_property": ["Our DFT code, r²SCAN single point with Bader charges (10 atoms, 180 k-points, spin-polarised): 16 min on 16 vCPUs (Intel Xeon)."]}}